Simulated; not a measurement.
{"formula": "Nb3W", "space_group": "Fm-3m", "property": "orbital make-up of the electronic states", "method": {"name": "r²SCAN, with Löwdin's projections of the states", "program": "our DFT code", "known_error": "In our tests on 61 crystals, our DFT code and VASP agreed within 0.05 eV on a centre and 1 point on a share nine times in ten, but another choice of orbitals often changes a share by 10 to 60% of itself, and typically moves a centre by 0.1 eV, or by 0.3 for an early metal's d and 0.7 for a metal's p."}, "notes": ["Our DFT code projects the states on free atoms' orbitals, made orthogonal by Löwdin's method, and our own script averages over energy, so counts and shares are approximate.", "A shell's centre is the mean energy of the middle 80% of its filled states, over all its element's atoms, and its marks are the means around their 10% and 90% points. Its count includes its share of the bonds, so a formally empty shell has one too.", "Energies are from the Fermi level, and states are counted down to −17 eV. A shell may have gaps between its marks, so its centre is a mean and needn't be a level. Weight in a distant band can pull a mark far out, and the centre too.", "Densities of states are of both spins, and are converged to about 5%, except beside narrow peaks and in dips. Those at the Fermi level are averaged over about 0.1 eV, so beside a steep edge they take in its tail.", "The rest of the states lies in shells that aren't named, such as most elements' outer s, or in no orbital, as between the atoms. Most metals' empty p shells aren't projected on, so their neighbours' counts and shares take in part of that weight.", "These states are calculated without spin–orbit coupling, which would split W 5d."], "values": {"filled_shells": {"Nb 4d": {"electrons_per_atom": 4.2, "centre_eV": -1.81, "lower_mark_eV": -3.7, "upper_mark_eV": -0.3}, "W 5d": {"electrons_per_atom": 4.9, "centre_eV": -1.88, "lower_mark_eV": -3.4, "upper_mark_eV": -0.4}}, "states_at_the_fermi_level_per_eV_per_atom": 1.06, "mean_states_per_eV_per_atom_in_ranges_from_the_fermi_level": {"−1.5 to 0 eV": 1.3, "−0.3 to 0 eV": 1.31, "0 to 0.3 eV": 0.87, "0 to 1.5 eV": 0.52}, "shares_at_the_fermi_level_percent": {"Nb 4d": 68, "W 5d": 18, "the rest": 14}, "states_at_the_fermi_level_per_eV_per_atom_of_its_element": {"Nb 4d": 0.96, "W 5d": 0.75}}, "structure": {"cell": {"a": 6.523}, "sites": [["Nb", "4a", 0, 0, 0], ["Nb", "8c", 0.25, 0.25, 0.25], ["W", "4b", 0.5, 0.5, 0.5]], "relaxed_in": "r²SCAN", "starting_structure": "a calculated one from the Open Quantum Materials Database"}, "ground_state": {"method": "r²SCAN", "program": "our DFT code", "energy_above_hull_meV_per_atom": 9, "magnetic_order": "none"}, "notes_on_the_results": {"notes": ["Within 1.5 eV of the Fermi level the density of states, per eV and atom and averaged over about 0.1 eV, is highest (1.76) at −0.50 eV. It stays above half of that from −2.08 to +0.18 eV. Within 1.5 eV of the Fermi level it is lowest (0.35) at +1.05 eV."]}, "run_times": {"this_property": ["Our DFT code, r²SCAN single point with density of states (4 atoms, 10×10×10 k-mesh, 17×17×17 k-mesh for the density of states): 10 s on 4 vCPUs (AMD EPYC)."]}}